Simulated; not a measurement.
{"formula": "CuMg30TiO32", "space_group": "P4/mmm", "property": "band gap", "method": {"name": "HSE06, without phonons or spin–orbit coupling", "program": "dft", "known_error": "In our tests on seven magnetic oxides of Ti or V, HSE06's gap was 0.9 to 2.2 eV wider than the measured one."}, "notes": ["Whether the gap is direct is left open, since the calculated cell is nearly 32 copies of a smaller one, whose bands it folds together.", "Excitations within a partly filled d shell can absorb light far below this gap.", "The remaining notes are on the crystal's structure and ground state.", "r²SCAN binds monovalent Cu in oxides too weakly against divalent Cu and the metal, by about 0.1 eV for each Cu atom in our test against measurement. So it makes Cu₂O unstable against CuO and Cu, though the real one is stable.", "r²SCAN+U can choose the wrong magnetic order, or give one to a crystal that really has none.", "A U can give moments to a compound with one d electron that really has none, as it does the metal SrVO₃, and VO₂, whose ions really pair."], "caution": "The crystal's structure or ground state is in some doubt; see the notes after the results.", "structure": {"cell": {"a": 8.433, "c": 8.438}, "sites": [["Cu", "1a", 0, 0, 0], ["Mg", "1c", 0.5, 0.5, 0], ["Mg", "1d", 0.5, 0.5, 0.5], ["Mg", "2e", 0, 0.5, 0.5], ["Mg", "2f", 0, 0.5, 0], ["Mg", "4j", 0.2483, 0.2483, 0], ["Mg", "4k", 0.2514, 0.2514, 0.5], ["Mg", "8s", 0.2517, 0, 0.245], ["Mg", "8t", 0.2501, 0.5, 0.2489], ["Ti", "1b", 0, 0, 0.5], ["O", "2g", 0, 0, 0.2684], ["O", "2h", 0.5, 0.5, 0.2509], ["O", "4i", 0, 0.5, 0.2523], ["O", "4l", 0.2611, 0, 0], ["O", "4m", 0.2512, 0, 0.5], ["O", "4n", 0.2514, 0.5, 0], ["O", "4o", 0.2502, 0.5, 0.5], ["O", "8r", 0.2491, 0.2491, 0.2503]], "relaxed_in": "r²SCAN+U (U = 1.4 eV on Ti)", "starting_structure": "a calculated one from the Materials Project"}, "values": {"band_gap_eV": 3.26, "gap_type": null, "least_direct_gap_eV": null, "sizes_of_the_largest_moments_within_atomic_spheres_μB": {"Ti": 0.68}}, "ground_state": {"method": "r²SCAN+U", "program": "dft", "energy_above_hull_meV_per_atom": 46, "band_gap_eV": 1.48, "magnetic_order": "ferromagnetic", "kind_of_order_is_decided_in_this_method": false}, "notes_on_the_results": {"notes": ["The remaining notes are on the crystal's structure and ground state.", "The magnetic order is undecided, since the lowest states are too close to rank with confidence. The spins lie 8.4 Å or more apart and hardly couple, so they would be paramagnetic at all but the lowest temperatures."]}, "run_times": {"this_property": ["HSE06 single point with band energies (64 atoms, 8 k-points, bands at 3 k-points, spin-polarised): 52 s on 32 vCPUs (AMD EPYC)."]}}